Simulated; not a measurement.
{"fragment": "NO", "formula": "NO", "face": "Al₃Sc(111)", "about": "Part of a network of reactions for the thermal atomic layer deposition of Al3Sc on itself. The slab was cut from the crystal at rev-vdW-DF2's lattice (a = 4.094 Å), and is 7.3 Å thick, with its lowest 50% of atoms held and Al and Sc outermost. In rev-vdW-DF2 it had the lowest surface energy of 9 endings of 5 low-index faces that aren't polar, each in its smallest cell, at chemical potentials midway between those of the film's equilibria with its two neighbouring solids. In rev-vdW-DF2's tests of this slab with Cl, CO and an adatom, a finer k-mesh than the energies' moved an energy of adsorption by up to 0.03 eV (2.3%), a wider cell (where the site was the same) by 0.04 eV (2.8%), and more held layers by 0.11 eV (7.6%), where the percentages are of those energies' mean size.", "method": "Plane-wave PAW DFT. rev-vdW-DF2 made the structures and vibrations, from starts that learned potentials proposed, and r²SCAN+rVV10, optB88-vdW and RPBE are single points on those structures. optB88-vdW is close kin to rev-vdW-DF2, so their agreement shows little, and RPBE has no dispersion, so it binds large fragments too weakly. A star marks what is adsorbed. Each fragment is alone in its cell on a clean face, where a film that grows is crowded and rough. Energies are electronic, with no zero-point energy unless they say so. The slab is Al48Sc16, with its lowest 32 atoms held, in a cell of 1.16 nm² by 22.5 Å, with a dipole correction. Its k-mesh is 2×2 shifted for structures and 3×3 shifted for energies, which are extrapolated from a Gaussian smearing of 0.2 eV. Each energy had a search for lower electronic states. rev-vdW-DF2's also tested for a magnet, and the other methods have spin only where it found one. Free molecules and solids were relaxed in rev-vdW-DF2 too, in cells and meshes of their own, and each method has one cutoff for them and the slab. Atoms count as bonded within 1.22 times the sum of their covalent radii plus 0.1 Å, and hollows of different stacking aren't told apart. Wavenumbers are with the slab held still, so by the reduced mass the stretch of a bond to one of its atoms is too low, by up to about half where that atom is much the lighter.", "search": "The learned potential PET-MAD relaxed 40 starts, which were made by docking it at random sites. It then tried 16 changes to the lowest. Another learned potential relaxed 48 more starts. DFT relaxed 4 of the proposed structures.", "known_errors": ["Against 9 binding energies of H, O and small molecules on Ru, Rh and Ir, derived from measurements, the mean absolute error was 0.33 eV (29% of the mean size) in rev-vdW-DF2, 0.49 (43%) in r²SCAN+rVV10, 0.33 (29%) in optB88-vdW and 0.29 (25%) in RPBE. In rev-vdW-DF2, all of them were too strong. RPBE's error is mostly that of NH₃ and two alkanes, which it binds too weakly or not at all. In rev-vdW-DF2, 7 differences between them of over 0.2 eV (0.61 on average) were 25% off, and 100% had the right sign. So rev-vdW-DF2 missed our pass mark (0.2 eV and 25%, with differences under 50% off and 85% right in sign). Trends between faces are barely tested. No measured case had a halogen, a precursor or a large ligand, or was on Mo or a compound.", "A random 75 early fragments were searched again, about three times as hard and from another seed. In rev-vdW-DF2 that found a state over 0.1 eV lower (3% of a mean formation energy) in 6 of them, by at most 0.8 eV. The larger ones among them had had about 50 to 65 starts on PET-MAD, where later ones have 112."], "first_starts_that_became_something_else_on_PET-MAD": {"N* + O*": 13}, "adsorption_energy_eV": {"reaction": "NO(g) → NO*", "unpaired_electrons_in_the_gas": 1, "rev-vdW-DF2": -3.22, "r²SCAN+rVV10": -3.21, "optB88-vdW": -3.31, "RPBE": -2.42, "range": "0.89 eV, 29% of their mean size (0.10 eV without RPBE)", "signs": "agree"}, "formation_energy_eV": {"reaction": "NH3(g) + H2O(g) → NO* + 2.5 H2(g)", "rev-vdW-DF2": 0.99, "r²SCAN+rVV10": 1.25, "optB88-vdW": 0.79, "RPBE": 1.67, "range": "0.88 eV, 75% of their mean size (0.46 eV without RPBE)", "signs": "agree"}, "desorption": {"about": "Whole, by detailed balance with an ideal gas, assuming that every collision sticks with no barrier, on 15 sites a nm². It may react sooner. The adsorbate's atoms vibrate harmonically on a rigid slab, with imaginary modes and those under 50 cm⁻¹ raised to that, which understates the entropy of what is loosely bound.", "°C": [200, 300, 400], "rev-vdW-DF2_zero_point_change_on_adsorbing_eV": 0.05, "free_energy_of_adsorption_at_10_Pa_eV": {"rev-vdW-DF2": [-1.97, -1.71, -1.46], "r²SCAN+rVV10": [-1.96, -1.7, -1.45], "optB88-vdW": [-2.06, -1.8, -1.55], "RPBE": [-1.17, -0.91, -0.66]}, "log10_rate_constant_per_s": {"rev-vdW-DF2": [-16.8, -10.9, -6.8], "r²SCAN+rVV10": [-16.7, -10.8, -6.7], "optB88-vdW": [-17.8, -11.7, -7.5], "RPBE": [-8.3, -3.9, -0.8], "range": [9.5, 7.8, 6.7], "range_without_RPBE": [1.1, 0.9, 0.8]}}, "in_rev-vdW-DF2": {"bonded": "N to 2 Al and 1 Sc; O to 1 Sc", "bonds_to_the_slab_Å": {"N1–Al(s)": [1.91, 1.91], "N1–Sc(s)": [2.16], "O2–Sc(s)": [1.97]}, "own_bonds_Å": {"N1–O2": 1.42}, "bader_charge_e": -1.98, "bader_charges_e": {"N1": -1.31, "O2": -0.68}, "work_function_eV": {"clean": 4.43, "with_it": 4.76}, "d_band_centre_of_the_bonded_atoms_when_clean_eV": 1.95, "largest_move_of_a_slab_atom_Å": 0.22, "wavenumbers_cm-1": "158 279 370 450 549 873", "poses_and_their_eV_above_it_on_the_structures_mesh": [["N to 2 Al and 1 Sc; O to 1 Sc", 0.0], ["N to 1 Al and 1 Sc; O to 1 Al and 1 Sc", 0.17], ["N to 2 Al and 1 Sc; O to 1 Al and 1 Sc", 0.22], ["N to 1 Al and 1 Sc; O to 1 Al and 1 Sc", 0.26]], "structure_Å": "N1 0.00 0.00 1.04; O2 -0.02 1.16 1.84; Sc(s) -0.01 1.91 0.02; Al(s) -1.55 -0.61 0.10; Al(s) 1.55 -0.59 0.09"}, "run_times": ["a search for a fragment's poses with the learned potential PET-MAD (66 atoms): 141 s on 16 vCPUs (AMD EPYC).", "relaxations with a learned potential, and not DFT (66 atoms): 8 s on one shared H100.", "rev-vdW-DF2 relaxation of a slab, 5 runs (64 to 66 atoms): 17 to 48 s each on 16 vCPUs (AMD EPYC, Intel Xeon).", "rev-vdW-DF2 single point on a slab, with a search for lower electronic states, 3 runs (64 to 66 atoms): 12 to 119 s each on 16 vCPUs (AMD EPYC).", "r²SCAN+rVV10 single point on a slab, with a search for lower electronic states, 2 runs (64 to 66 atoms): 69 to 110 s each on 16 vCPUs (AMD EPYC, Intel Xeon).", "optB88-vdW single point on a slab, with a search for lower electronic states, 2 runs (64 to 66 atoms): 25 to 29 s each on 16 vCPUs (AMD EPYC).", "RPBE single point on a slab, with a search for lower electronic states, 2 runs (64 to 66 atoms): 14 to 25 s each on 16 vCPUs (AMD EPYC).", "rev-vdW-DF2 force constants of an adsorbate by finite differences in the DFT code (66 atoms): 174 s on 16 vCPUs (Intel Xeon)."]}